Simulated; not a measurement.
{"formula": "Al10Ge2O19", "space_group": "Cmc2_1", "property": "electric field gradients and quadrupole couplings", "method": {"name": "r²SCAN", "program": "dft", "known_error": "In our tests on 74 crystals, 83 quadrupole couplings of various elements lay typically 10% from the measured ones, and within 25% four times in five, though small ones can be far off."}, "notes": ["The gradients are for atoms at rest. Vzz is the tensor's principal value of largest size. A coupling is the size of eQVzz/h, for the isotope's tabulated quadrupole moment Q (Stone, IAEA, INDC(NDS)-0833, 2021). A site's number counts its element's sites in the structure's order.", "The remaining notes are on the crystal's structure and ground state.", "The gap in r²SCAN is typically 20 to 30% too narrow, by our tests."], "caution": "Some of these results are doubtful; see the notes after them.", "structure": {"cell": {"a": 5.866, "b": 30.504, "c": 7.754}, "sites": [["Al", "4a", 0, 0.0236, 0], ["Al", "4a", 0, 0.0986, 0.3449], ["Al", "4a", 0, 0.2767, 0.0299], ["Al", "4a", 0, 0.3557, 0.3635], ["Al", "4a", 0, 0.4016, 0.8438], ["Al", "4a", 0, 0.4716, 0.5138], ["Al", "8b", 0.2431, 0.4411, 0.1712], ["Al", "8b", 0.2472, 0.3147, 0.6992], ["Ge", "4a", 0, 0.118, 0.9658], ["Ge", "4a", 0, 0.2552, 0.3871], ["O", "4a", 0, 0.0257, 0.6053], ["O", "4a", 0, 0.0758, 0.1267], ["O", "4a", 0, 0.0982, 0.7579], ["O", "4a", 0, 0.1535, 0.2719], ["O", "4a", 0, 0.2254, 0.139], ["O", "4a", 0, 0.282, 0.5899], ["O", "4a", 0, 0.3033, 0.2409], ["O", "4a", 0, 0.3428, 0.8011], ["O", "4a", 0, 0.4022, 0.2446], ["O", "4a", 0, 0.4275, 0.6506], ["O", "4a", 0, 0.4753, 0.0988], ["O", "8b", 0.2447, 0.1524, 0.9885], ["O", "8b", 0.2468, 0.0893, 0.4586], ["O", "8b", 0.2463, 0.2764, 0.8996], ["O", "8b", 0.249, 0.468, 0.3876]], "relaxed_in": "r²SCAN", "starting_structure": "a calculated one from the Materials Project"}, "values": {"sites": {"Al1": {"Vzz_1e21_V_per_m2": 3.94, "asymmetry": 0.05, "Vzz_axis": "at 86° to its shortest bond (to O)", "isotope": "27Al", "quadrupole_coupling_size_MHz": 14.0, "highest_NQR_line_MHz": 4.19}, "Al2": {"Vzz_1e21_V_per_m2": 2.81, "asymmetry": 0.66, "Vzz_axis": "at 82° to its shortest bond (to O)", "isotope": "27Al", "quadrupole_coupling_size_MHz": 9.98, "highest_NQR_line_MHz": 2.79}, "Al3": {"Vzz_1e21_V_per_m2": 1.93, "asymmetry": 0.04, "Vzz_axis": "along b", "isotope": "27Al", "quadrupole_coupling_size_MHz": 6.84, "highest_NQR_line_MHz": 2.05}, "Al4": {"Vzz_1e21_V_per_m2": -3.27, "asymmetry": 0.7, "Vzz_axis": "towards a neighbouring O", "isotope": "27Al", "quadrupole_coupling_size_MHz": 11.6, "highest_NQR_line_MHz": 3.22}, "Al5": {"Vzz_1e21_V_per_m2": 2.63, "asymmetry": 0.6, "Vzz_axis": "at 88° to its shortest bond (to O)", "isotope": "27Al", "quadrupole_coupling_size_MHz": 9.31, "highest_NQR_line_MHz": 2.63}, "Al6": {"Vzz_1e21_V_per_m2": -1.88, "asymmetry": 0.4, "Vzz_axis": "at 18° to its shortest bond (to O)", "isotope": "27Al", "quadrupole_coupling_size_MHz": 6.68, "highest_NQR_line_MHz": 1.95}, "Al7": {"Vzz_1e21_V_per_m2": 1.04, "asymmetry": 0.36, "Vzz_axis": "at 39° to its shortest bond (to O)", "isotope": "27Al", "quadrupole_coupling_size_MHz": 3.68, "highest_NQR_line_MHz": 1.08}, "Al8": {"Vzz_1e21_V_per_m2": -1.38, "asymmetry": 0.28, "Vzz_axis": "along a", "isotope": "27Al", "quadrupole_coupling_size_MHz": 4.88, "highest_NQR_line_MHz": 1.44}, "Ge1": {"Vzz_1e21_V_per_m2": -5.43, "asymmetry": 0.27, "isotope": "73Ge", "quadrupole_coupling_size_MHz": 25.7, "highest_NQR_line_MHz": 4.26}, "Ge2": {"Vzz_1e21_V_per_m2": 2.69, "asymmetry": 0.03, "isotope": "73Ge", "quadrupole_coupling_size_MHz": 12.8, "highest_NQR_line_MHz": 2.13}, "O1": {"Vzz_1e21_V_per_m2": -4.82, "asymmetry": 0.23, "isotope": "17O", "quadrupole_coupling_size_MHz": 2.98, "highest_NQR_line_MHz": 0.885}, "O2": {"Vzz_1e21_V_per_m2": 10.0, "asymmetry": 0.99, "isotope": "17O", "quadrupole_coupling_size_MHz": 6.19, "highest_NQR_line_MHz": 1.64}, "O3": {"Vzz_1e21_V_per_m2": 10.5, "asymmetry": 0.48, "isotope": "17O", "quadrupole_coupling_size_MHz": 6.48, "highest_NQR_line_MHz": 1.87}, "O4": {"Vzz_1e21_V_per_m2": -4.19, "asymmetry": 0.42, "isotope": "17O", "quadrupole_coupling_size_MHz": 2.6, "highest_NQR_line_MHz": 0.754}, "O5": {"Vzz_1e21_V_per_m2": 0.39, "asymmetry": 0.08, "isotope": "17O", "quadrupole_coupling_size_MHz": 0.239, "highest_NQR_line_MHz": 0.072}, "O6": {"Vzz_1e21_V_per_m2": 8.92, "asymmetry": 0.75, "isotope": "17O", "quadrupole_coupling_size_MHz": 5.52, "highest_NQR_line_MHz": 1.52}, "O7": {"Vzz_1e21_V_per_m2": -7.51, "asymmetry": 0.99, "isotope": "17O", "quadrupole_coupling_size_MHz": 4.65, "highest_NQR_line_MHz": 1.23}, "O8": {"Vzz_1e21_V_per_m2": -2.91, "asymmetry": 0.25, "isotope": "17O", "quadrupole_coupling_size_MHz": 1.8, "highest_NQR_line_MHz": 0.534}, "O9": {"Vzz_1e21_V_per_m2": -4.97, "asymmetry": 0.4, "isotope": "17O", "quadrupole_coupling_size_MHz": 3.08, "highest_NQR_line_MHz": 0.897}, "O10": {"Vzz_1e21_V_per_m2": 3.77, "asymmetry": 0.59, "isotope": "17O", "quadrupole_coupling_size_MHz": 2.34, "highest_NQR_line_MHz": 0.662}, "O11": {"Vzz_1e21_V_per_m2": -5.33, "asymmetry": 0.08, "isotope": "17O", "quadrupole_coupling_size_MHz": 3.3, "highest_NQR_line_MHz": 0.989}, "O12": {"Vzz_1e21_V_per_m2": 8.31, "asymmetry": 0.91, "isotope": "17O", "quadrupole_coupling_size_MHz": 5.15, "highest_NQR_line_MHz": 1.38}, "O13": {"Vzz_1e21_V_per_m2": -4.87, "asymmetry": 0.21, "isotope": "17O", "quadrupole_coupling_size_MHz": 3.02, "highest_NQR_line_MHz": 0.897}, "O14": {"Vzz_1e21_V_per_m2": 8.86, "asymmetry": 0.56, "isotope": "17O", "quadrupole_coupling_size_MHz": 5.48, "highest_NQR_line_MHz": 1.56}, "O15": {"Vzz_1e21_V_per_m2": -4.8, "asymmetry": 0.26, "isotope": "17O", "quadrupole_coupling_size_MHz": 2.97, "highest_NQR_line_MHz": 0.88}}}, "ground_state": {"method": "r²SCAN", "program": "dft", "energy_above_hull_meV_per_atom": 67, "magnetic_order": "none"}, "notes_on_the_results": {"notes": ["By Löwdin's projections, Al1's p orbital along the axis of Vzz holds 0.37 electrons, and the two across it 0.39 each on average; Al2's p orbital along the axis of Vzz holds 0.37 electrons, and the two across it 0.38 each on average; Al4's p orbital along the axis of Vzz holds 0.38 electrons, and the two across it 0.37 each on average. These counts move charge from anions to cations, so they compare only between sites with like neighbours, and to about 0.03 electron. In our tests an imbalance of under 0.2 electron followed the gradient poorly.", "Where the asymmetry is near 1, Vzz's sign and axis say little."]}, "run_times": {"this_property": ["r²SCAN single point with electric field gradients (62 atoms, 60 k-points): 33 s on 16 vCPUs (AMD EPYC).", "r²SCAN single point (62 atoms, 60 k-points): 70 s on 16 vCPUs (AMD EPYC).", "Together these used 27 vCPU-minutes."]}}